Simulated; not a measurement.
{"formula": "PdSeO3", "space_group": "Pnma", "property": "phonon spectrum", "method": {"name": "harmonic phonons by finite displacements in r²SCAN", "program": "The DFT code for the forces and phonopy 4.13 for the interpolation, with our own scripts for the force constants and sums", "known_error": "In our tests of r²SCAN on insulators without moments, the highest optical frequency at Γ, without any longitudinal shift, was typically 1.3% from the measured one (91 crystals) and the entropy at 298 K 1.2% (62), with nine in ten within about 6 and 4%, but one soft polar mode was 30% too low."}, "notes": ["The force constants are from frozen waves at 8 distinct wavevectors, on a superlattice that is at least 11 Å across.", "The LO–TO splitting is from Born charges and ε∞ found by perturbation theory with r²SCAN.", "The optical frequencies at Γ are without the shift of the longitudinal modes.", "The sums over the modes are given whether or not the crystal survives to each temperature, and leave out anharmonicity and thermal expansion.", "An instability between the calculated wavevectors could be missed, as could a weak one to a uniform strain.", "The Debye temperature is that of a Debye spectrum with the same mean frequency, and can lie far from the usual one, which rests on the sound waves.", "The dispersion's lines are in the reciprocal axes of the conventional cell, and run from Γ up to the wave that doubles the primitive cell. A point with * is interpolated, which is least sure for the lowest branches, and can make a real mode imaginary. At ζ = 0 the longitudinal modes have their shift for that direction.", "Wavevectors q are in the reciprocal axes of the conventional cell.", "The remaining notes are on the crystal's structure and ground state.", "In our tests on compounds of Rh, Ir, Pd, Pt or Au with oxygen or a halogen, the gap in r²SCAN was typically 30 to 50% narrower than HSE06's, which may itself be too wide."], "structure": {"cell": {"a": 6.716, "b": 7.009, "c": 5.904}, "sites": [["Pd", "4a", 0, 0, 0], ["Se", "4c", 0.0665, 0.25, 0.4632], ["O", "4c", 0.0756, 0.25, 0.154], ["O", "8d", 0.2081, 0.0571, 0.5177]], "relaxed_in": "r²SCAN", "starting_structure": "a calculated one from the Alexandria database"}, "values": {"has_imaginary_modes": false, "highest_frequency_cm-1": 854, "optical_frequencies_at_gamma_cm-1": [30, 62, 98, 105, 114, 114, 117, 120, 142, 144, 150, 163, 166, 180, 183, 184, 190, 200, 208, 215, 219, 220, 224, 228, 256, 269, 270, 300, 301, 332, 344, 375, 377, 382, 398, 441, 447, 491, 498, 499, 510, 531, 542, 555, 555, 564, 578, 580, 584, 729, 738, 799, 813, 819, 823, 824, 829], "highest_longitudinal_frequency_at_gamma_cm-1": 854, "frequencies_at_zone_boundary_cm-1": {"q = (1/2, 0, 0)": [45, 45, 60, 60, 76, 76, 81, 81, 121, 121, 137, 137, 148, 148, 153, 153, 191, 191, 192, 192, 202, 202, 218, 218, 231, 231, 247, 247, 265, 265, 290, 290, 343, 343, 378, 378, 386, 386, 439, 439, 466, 466, 534, 534, 535, 535, 555, 555, 579, 579, 583, 583, 755, 755, 787, 787, 817, 817, 848, 848], "q = (0, 0, 1/2)": [45, 45, 52, 52, 71, 71, 117, 117, 119, 119, 130, 130, 139, 139, 152, 152, 178, 178, 190, 190, 220, 220, 220, 220, 228, 228, 242, 242, 253, 253, 301, 301, 348, 348, 377, 377, 392, 392, 444, 444, 495, 495, 506, 506, 549, 549, 555, 555, 584, 584, 596, 596, 733, 733, 805, 805, 822, 822, 826, 826], "q = (0, 1/2, 1/2)": [60, 60, 75, 75, 95, 95, 103, 103, 115, 115, 116, 116, 148, 148, 148, 148, 171, 171, 186, 186, 195, 195, 219, 219, 244, 244, 265, 265, 268, 268, 275, 275, 351, 351, 360, 360, 413, 413, 422, 422, 494, 494, 501, 501, 528, 528, 538, 538, 583, 583, 595, 595, 779, 779, 787, 787, 824, 824, 824, 824], "q = (0, 1/2, 0)": [62, 62, 73, 73, 91, 91, 93, 93, 108, 108, 112, 112, 135, 135, 149, 149, 177, 177, 180, 180, 219, 219, 225, 225, 239, 239, 256, 256, 268, 268, 275, 275, 353, 353, 360, 360, 416, 416, 417, 417, 494, 494, 501, 501, 533, 533, 538, 538, 585, 585, 588, 588, 775, 775, 801, 801, 822, 822, 825, 825], "q = (1/2, 0, 1/2)": [67, 67, 81, 81, 84, 84, 88, 88, 111, 111, 129, 129, 147, 147, 154, 154, 190, 190, 194, 194, 198, 198, 202, 202, 232, 232, 258, 258, 265, 265, 294, 294, 343, 343, 378, 378, 387, 387, 437, 437, 466, 466, 530, 530, 555, 555, 558, 558, 569, 569, 583, 583, 756, 756, 786, 786, 813, 813, 844, 844], "q = (1/2, 1/2, 0)": [70, 70, 70, 70, 90, 90, 90, 90, 119, 119, 119, 119, 155, 155, 155, 155, 179, 179, 179, 179, 209, 209, 209, 209, 249, 249, 249, 249, 271, 271, 271, 271, 356, 356, 356, 356, 412, 412, 412, 412, 501, 501, 501, 501, 536, 536, 536, 536, 588, 588, 588, 588, 763, 763, 763, 763, 836, 836, 836, 836], "q = (1/2, 1/2, 1/2)": [82, 82, 82, 82, 91, 91, 91, 91, 111, 111, 111, 111, 154, 154, 154, 154, 178, 178, 178, 178, 214, 214, 214, 214, 252, 252, 252, 252, 268, 268, 268, 268, 357, 357, 357, 357, 410, 410, 410, 410, 506, 506, 506, 506, 534, 534, 534, 534, 589, 589, 589, 589, 763, 763, 763, 763, 834, 834, 834, 834]}, "dispersion_cm-1": {"(ζ, 0, 0)": {"ζ = 0": [0, 0, 0, 30, 62, 98, 105, 114, 114, 117, 120, 142, 144, 151, 163, 166, 180, 183, 184, 190, 200, 208, 215, 219, 220, 224, 228, 256, 269, 273, 300, 302, 332, 344, 376, 377, 382, 398, 441, 447, 491, 498, 500, 510, 531, 542, 555, 555, 578, 580, 585, 586, 729, 738, 799, 813, 823, 824, 829, 854], "ζ = 1/4*": [22, 37, 41, 41, 73, 79, 90, 110, 116, 118, 133, 137, 142, 150, 159, 162, 186, 186, 187, 196, 196, 205, 211, 212, 228, 231, 247, 251, 261, 270, 296, 296, 337, 344, 377, 379, 380, 395, 440, 444, 473, 478, 520, 528, 532, 540, 555, 555, 577, 581, 584, 584, 738, 747, 792, 804, 818, 821, 838, 853], "ζ = 1/2": [45, 45, 60, 60, 76, 76, 81, 81, 121, 121, 137, 137, 148, 148, 153, 153, 191, 191, 192, 192, 202, 202, 218, 218, 231, 231, 247, 247, 265, 265, 290, 290, 343, 343, 378, 378, 386, 386, 439, 439, 466, 466, 534, 534, 535, 535, 555, 555, 579, 579, 583, 583, 755, 755, 787, 787, 817, 817, 848, 848]}, "(0, ζ, 0)": {"ζ = 0": [0, 0, 0, 30, 62, 98, 105, 114, 114, 117, 121, 142, 144, 150, 163, 166, 180, 183, 185, 190, 200, 208, 215, 219, 220, 224, 228, 256, 269, 270, 300, 301, 332, 344, 375, 377, 382, 398, 441, 449, 491, 498, 499, 510, 531, 542, 555, 555, 564, 578, 585, 596, 738, 790, 799, 813, 819, 823, 824, 829], "ζ = 1/4*": [30, 39, 54, 61, 70, 96, 98, 100, 107, 112, 120, 135, 142, 146, 159, 159, 165, 169, 183, 204, 207, 212, 220, 223, 224, 233, 247, 252, 263, 265, 291, 294, 340, 348, 365, 375, 393, 403, 434, 438, 494, 495, 498, 507, 530, 531, 550, 554, 571, 571, 593, 594, 750, 793, 794, 809, 820, 823, 824, 828], "ζ = 1/2": [62, 62, 73, 73, 91, 91, 93, 93, 108, 108, 112, 112, 135, 135, 149, 149, 177, 177, 180, 180, 219, 219, 225, 225, 239, 239, 256, 256, 268, 268, 275, 275, 353, 353, 360, 360, 416, 416, 417, 417, 494, 494, 501, 501, 533, 533, 538, 538, 585, 585, 588, 588, 775, 775, 801, 801, 822, 822, 825, 825]}, "(0, 0, ζ)": {"ζ = 0": [0, 0, 0, 30, 67, 98, 105, 114, 114, 117, 120, 142, 144, 150, 166, 169, 180, 183, 184, 195, 200, 208, 215, 219, 220, 224, 228, 269, 270, 270, 301, 301, 332, 344, 375, 377, 382, 414, 441, 447, 491, 498, 499, 512, 531, 555, 555, 564, 578, 580, 585, 613, 729, 738, 799, 813, 819, 824, 826, 829], "ζ = 1/4*": [24, 33, 42, 43, 61, 93, 105, 112, 120, 120, 124, 135, 144, 147, 154, 164, 178, 181, 187, 190, 208, 215, 217, 220, 222, 226, 233, 259, 260, 265, 301, 301, 338, 348, 376, 378, 380, 407, 442, 446, 492, 497, 501, 510, 537, 555, 555, 559, 582, 584, 585, 608, 730, 736, 800, 810, 820, 823, 826, 828], "ζ = 1/2": [45, 45, 52, 52, 71, 71, 117, 117, 119, 119, 130, 130, 139, 139, 152, 152, 178, 178, 190, 190, 220, 220, 220, 220, 228, 228, 242, 242, 253, 253, 301, 301, 348, 348, 377, 377, 392, 392, 444, 444, 495, 495, 506, 506, 549, 549, 555, 555, 584, 584, 596, 596, 733, 733, 805, 805, 822, 822, 826, 826]}}, "density_of_states": {"bin_width_cm-1": 50, "percent_of_modes": [2, 10, 11, 11, 11, 9, 2, 6, 5, 3, 8, 9, 0, 0, 1, 5, 7, 0]}, "mean_frequency_cm-1": 356, "mean_frequency_by_element_cm-1": {"Pd": 186, "Se": 251, "O": 448}, "debye_temperature_of_the_mean_frequency_K": 683, "widest_gap_cm-1": 116, "branch_groups": [{"branches": 32, "range_cm-1": [0, 302], "kinetic_energy_percent": {"O": 37, "Pd": 34, "Se": 29}}, {"branches": 8, "range_cm-1": [332, 449], "kinetic_energy_percent": {"O": 78, "Se": 14}}, {"branches": 12, "range_cm-1": [466, 613], "kinetic_energy_percent": {"O": 92}}, {"branches": 8, "range_cm-1": [729, 854], "kinetic_energy_percent": {"O": 87, "Se": 12}}], "zero_point_energy_meV_per_atom": 66.2, "vibrational_free_energy_meV_per_atom": {"50 K": 66, "100 K": 64, "200 K": 53, "298 K": 34, "600 K": -59, "1000 K": -237}, "vibrational_entropy_J_per_K_mol_atoms": {"50 K": 2.0, "100 K": 6.3, "200 K": 14.7, "298 K": 21.6, "600 K": 36.5, "1000 K": 48.6}, "isochoric_heat_capacity_J_per_K_mol_atoms": {"50 K": 3.9, "100 K": 8.9, "200 K": 15.4, "298 K": 19.0, "600 K": 23.0, "1000 K": 24.2}, "isochoric_specific_heat_at_298_K_J_per_g_K": 0.407, "mean_on_site_force_constant_N_per_m": {"Pd": 312, "Se": 477, "O": 239}, "rms_displacement_along_one_axis_at_298_K_Å": {"Pd": 0.082, "Se": 0.085, "O": 0.108}, "rms_displacement_along_one_axis_at_0_K_Å": {"Pd": 0.036, "Se": 0.038, "O": 0.061}, "rms_displacement_by_axis_at_298_K_Å": {"Pd": {"a": 0.082, "b": 0.074, "c": 0.088}, "Se": {"a": 0.077, "b": 0.08, "c": 0.096}, "O": {"a": 0.099, "b": 0.095, "c": 0.128}}}, "ground_state": {"method": "r²SCAN", "program": "dft", "energy_above_hull_meV_per_atom": 20, "magnetic_order": "none"}, "notes_on_the_results": {"notes": ["The zone's boundary is listed only where a wave doubles the cell. The softest mode there has 38% of its kinetic energy on Pd, 36% on Se and 26% on O, and moves the atoms mostly along c. O moves furthest.", "The remaining notes are on the crystal's structure and ground state.", "The crystal lies 20 meV per atom above another structure of this formula, a measured one (COD 4333283) in space group P2_1/m."]}, "run_times": {"this_property": ["r²SCAN single point (20 atoms, 128 k-points): 62 s on 4 vCPUs (Intel Xeon).", "r²SCAN single point, 80 runs: from 11 s (20 atoms, 128 k-points) to 1.9 min (40 atoms, 64 k-points) on 16 vCPUs, summing to 68 min.", "r²SCAN DFPT permittivity and Born charges with their ground state (20 atoms, 54 k-points, further k-points of its own for the field's response): 33 s on 16 vCPUs (Intel Xeon).", "phonopy, phonon spectrum and thermal properties from given force constants (20 atoms): 3 s on 4 vCPUs (AMD EPYC).", "phonopy, phonon density of states from given force constants (20 atoms): 2 s on 4 vCPUs (AMD EPYC).", "phonopy, phonon dispersion from given force constants (20 atoms): 1 s on 4 vCPUs (AMD EPYC).", "Together these used 18 vCPU-hours."]}}